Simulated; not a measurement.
{"series": "Au through sheets with two chalcogen vacancies, one in each face and as close as they can be", "what_changes": "the sheet", "about": "These values are gathered from the members' own records, and the series may have further members that aren't given here. A pair of members is compared in the methods that have both. The methods disagree on it if two put it in opposite orders, each by more than any stated margin, and it's otherwise too close to tell if one is within that margin. Signs are counted likewise. A percentage is null where the mean size is within the margin. Agreement between methods doesn't show that they're right.", "quantities": [{"quantity": "the barrier for one neutral atom to pass through, from where it lands on the upper face (0 where it falls into the opening; a low one can hide a deep trap, as it leaves out the energy to get away), in eV", "methods_and_checks": ["Plane-wave PAW DFT in our DFT code, on a neutral, free-standing sheet. r²SCAN+rVV10 (in TaS₂ and NbS₂, rev-vdW-DF2) relaxed the minima and paths, which the learned potential PET-MAD-S 1.6 proposed, and the other functionals are single points at its structures. The barriers are unchecked, as we found no measured one for a metal's passage through a known opening. Against related measurements, mostly on supported sheets or bulk crystals, r²SCAN+rVV10 missed two of our marks. Taking a top under the free atom's energy plus 0.3 eV as passable, it gave 4 of 5 reported outcomes (3 of them inferred with DFT's help), but not the only one that was blocked, Au at bilayer silica. For K on graphene it gave a binding 46% (0.46 eV) stronger, and a height just over 7% lower, than those on graphite, against marks of 25% and 7%. It met our marks on 6 bond lengths in graphene's holes (1.2% off on average; 4 are EXAFS fits of N-doped carbon powders) and on adatoms' sites and magnetism (5 of 6 right, but not Co's site). The search can miss a lower path or minimum. A second one, with other random starts and twice the effort, moved 5 of 58 random cases' barriers by over 0.1 eV: one down by 0.4 eV (53%), and four up by 8 to 14%. Another learned potential led DFT to a barrier over 0.1 eV lower in 2 of 27 (by 4 to 5%), and to such a deeper minimum in 1 of 28 (by 7% of its binding). Cells about twice as large moved 10 barriers by 0.05 eV on average (1.5% of their mean, but 45% of the smallest), and their binding energies by up to 7%, though the cases that depend most on the k-mesh weren't among them. In 4 cases VASP, on the same structures, differed by up to 0.02 eV in the barrier (at most 8%) and up to 0.13 eV in the binding energy (29% of that one)."], "members": [{"member": "monolayer 1H-MoSe₂", "r²SCAN+rVV10": 2.25, "HSE06+rVV10": 2.22, "rev-vdW-DF2": 2.31, "RPBE": 2.63}, {"member": "monolayer 1H-MoS₂", "r²SCAN+rVV10": 3.35, "HSE06+rVV10": 3.09, "rev-vdW-DF2": 3.37, "RPBE": 3.73}, {"member": "monolayer 1H-MoTe₂", "note": "In r²SCAN+rVV10 the opening holds the atom 1.9 eV more tightly than the perfect sheet does, so getting away costs more than passing.", "r²SCAN+rVV10": 0.63, "HSE06+rVV10": 0.44, "rev-vdW-DF2": 0.76, "RPBE": 0.73}, {"member": "monolayer 1H-NbS₂", "note": "In rev-vdW-DF2 the opening holds the atom 2.0 eV more tightly than the perfect sheet does, so getting away costs more than passing.", "rev-vdW-DF2": 1.36, "r²SCAN+rVV10": 1.38, "RPBE": 1.58}, {"member": "monolayer 1H-TaS₂", "note": "In rev-vdW-DF2 the opening holds the atom 2.3 eV more tightly than the perfect sheet does, so getting away costs more than passing.", "rev-vdW-DF2": 1.13, "r²SCAN+rVV10": 1.04, "RPBE": 1.36}, {"member": "monolayer 1H-WSe₂", "r²SCAN+rVV10": 2.31, "HSE06+rVV10": 2.37, "rev-vdW-DF2": 2.34, "RPBE": 2.55}, {"member": "monolayer 1H-WS₂", "r²SCAN+rVV10": 4.01, "HSE06+rVV10": 3.95, "rev-vdW-DF2": 4.13, "RPBE": 4.54}, {"member": "monolayer 1T-HfSe₂", "note": "In r²SCAN+rVV10 the opening holds the atom 3.3 eV more tightly than the perfect sheet does, so getting away costs more than passing. ", "r²SCAN+rVV10": 0.88, "HSE06+rVV10": 0.84, "rev-vdW-DF2": 0.89, "RPBE": 1.05}, {"member": "monolayer 1T-HfS₂", "note": "In r²SCAN+rVV10 the opening holds the atom 3.4 eV more tightly than the perfect sheet does, so getting away costs more than passing.", "r²SCAN+rVV10": 1.41, "HSE06+rVV10": 1.39, "rev-vdW-DF2": 1.42, "RPBE": 1.63}, {"member": "monolayer 1T-PtSe₂", "note": "In r²SCAN+rVV10 the opening holds the atom 2.6 eV more tightly than the perfect sheet does, so getting away costs more than passing.", "r²SCAN+rVV10": 1.94, "HSE06+rVV10": 2.06, "rev-vdW-DF2": 1.82, "RPBE": 1.95}, {"member": "monolayer 1T-SnS₂", "note": "In r²SCAN+rVV10 the opening holds the atom 1.1 eV more tightly than the perfect sheet does, so getting away costs more than passing.", "r²SCAN+rVV10": 0.88, "HSE06+rVV10": 0.69, "rev-vdW-DF2": 1.0, "RPBE": 0.94}, {"member": "monolayer 1T-TiS₂", "note": "In r²SCAN+rVV10 the opening holds the atom 1.8 eV more tightly than the perfect sheet does, so getting away costs more than passing. ", "r²SCAN+rVV10": 1.41, "HSE06+rVV10": 1.52, "rev-vdW-DF2": 1.29, "RPBE": 1.49}, {"member": "monolayer 1T-ZrS₂", "note": "In r²SCAN+rVV10 the opening holds the atom 2.8 eV more tightly than the perfect sheet does, so getting away costs more than passing. ", "r²SCAN+rVV10": 1.27, "HSE06+rVV10": 1.17, "rev-vdW-DF2": 1.24, "RPBE": 1.41}], "agreement": {"margin": 0.1, "all methods": {"on_each_member's_sign": {"agree": 13, "disagree": 0}, "on_each_pair's_order": {"agree": 71, "too_close_to_tell": 5}}, "rev-vdW-DF2 against r²SCAN+rVV10": {"on_each_member's_sign": {"agree": 13, "disagree": 0}, "on_each_pair's_order": {"agree": 72, "disagree": 0, "too_close_to_tell": 6}, "mean_difference": 0.0231, "mean_absolute_difference_as_percent_of_the_mean_size": 3.9, "mean_absolute_difference_in_changes_between_members_as_percent_of_their_mean_size": 8.7}, "RPBE against r²SCAN+rVV10": {"on_each_member's_sign": {"agree": 13, "disagree": 0}, "on_each_pair's_order": {"agree": 71, "disagree": 0, "too_close_to_tell": 7}, "mean_difference": 0.218, "mean_absolute_difference_as_percent_of_the_mean_size": 12.4, "mean_absolute_difference_in_changes_between_members_as_percent_of_their_mean_size": 15.8}, "HSE06+rVV10 against r²SCAN+rVV10": {"on_each_member's_sign": {"agree": 11, "disagree": 0}, "on_each_pair's_order": {"agree": 52, "disagree": 0, "too_close_to_tell": 3}, "mean_difference": -0.0545, "mean_absolute_difference_as_percent_of_the_mean_size": 5.8, "mean_absolute_difference_in_changes_between_members_as_percent_of_their_mean_size": 12.0}}}, {"quantity": "the atom's binding energy in the deepest minimum that was found at the opening with the sheet's atoms in their places, from the free atom (positive where it binds), in eV", "methods_and_checks": ["Plane-wave PAW DFT in our DFT code, on a neutral, free-standing sheet. r²SCAN+rVV10 (in TaS₂ and NbS₂, rev-vdW-DF2) relaxed the minima and paths, which the learned potential PET-MAD-S 1.6 proposed, and the other functionals are single points at its structures. The barriers are unchecked, as we found no measured one for a metal's passage through a known opening. Against related measurements, mostly on supported sheets or bulk crystals, r²SCAN+rVV10 missed two of our marks. Taking a top under the free atom's energy plus 0.3 eV as passable, it gave 4 of 5 reported outcomes (3 of them inferred with DFT's help), but not the only one that was blocked, Au at bilayer silica. For K on graphene it gave a binding 46% (0.46 eV) stronger, and a height just over 7% lower, than those on graphite, against marks of 25% and 7%. It met our marks on 6 bond lengths in graphene's holes (1.2% off on average; 4 are EXAFS fits of N-doped carbon powders) and on adatoms' sites and magnetism (5 of 6 right, but not Co's site). The search can miss a lower path or minimum. A second one, with other random starts and twice the effort, moved 5 of 58 random cases' barriers by over 0.1 eV: one down by 0.4 eV (53%), and four up by 8 to 14%. Another learned potential led DFT to a barrier over 0.1 eV lower in 2 of 27 (by 4 to 5%), and to such a deeper minimum in 1 of 28 (by 7% of its binding). Cells about twice as large moved 10 barriers by 0.05 eV on average (1.5% of their mean, but 45% of the smallest), and their binding energies by up to 7%, though the cases that depend most on the k-mesh weren't among them. In 4 cases VASP, on the same structures, differed by up to 0.02 eV in the barrier (at most 8%) and up to 0.13 eV in the binding energy (29% of that one)."], "members": [{"member": "monolayer 1H-MoSe₂", "r²SCAN+rVV10": 3.14, "HSE06+rVV10": 3.18, "rev-vdW-DF2": 2.74}, {"member": "monolayer 1H-MoS₂", "r²SCAN+rVV10": 3.13, "HSE06+rVV10": 3.17, "rev-vdW-DF2": 2.74, "RPBE": 1.78}, {"member": "monolayer 1H-MoTe₂", "note": "In its deepest minimum the guest has taken the site of one Mo, which it has pushed 2.0 Å away. That minimum still counts, as that atom keeps at least half of its bonds.", "r²SCAN+rVV10": 3.28, "HSE06+rVV10": 3.54, "RPBE": 1.74}, {"member": "monolayer 1H-NbS₂", "rev-vdW-DF2": 4.03, "r²SCAN+rVV10": 4.35, "RPBE": 3.04}, {"member": "monolayer 1H-TaS₂", "rev-vdW-DF2": 4.06, "r²SCAN+rVV10": 4.42, "RPBE": 3.01}, {"member": "monolayer 1H-WSe₂", "r²SCAN+rVV10": 2.87, "HSE06+rVV10": 2.84, "rev-vdW-DF2": 2.5, "RPBE": 1.55}, {"member": "monolayer 1H-WS₂", "r²SCAN+rVV10": 2.85, "HSE06+rVV10": 2.82, "rev-vdW-DF2": 2.49, "RPBE": 1.52}, {"member": "monolayer 1T-HfSe₂", "r²SCAN+rVV10": 4.82, "HSE06+rVV10": 4.48, "rev-vdW-DF2": 4.5, "RPBE": 3.57}, {"member": "monolayer 1T-HfS₂", "r²SCAN+rVV10": 4.64, "HSE06+rVV10": 4.3, "rev-vdW-DF2": 4.34, "RPBE": 3.39}, {"member": "monolayer 1T-PtSe₂", "r²SCAN+rVV10": 4.11, "HSE06+rVV10": 3.99, "rev-vdW-DF2": 3.5, "RPBE": 2.51}, {"member": "monolayer 1T-SnS₂", "r²SCAN+rVV10": 3.0, "HSE06+rVV10": 2.58, "rev-vdW-DF2": 2.67, "RPBE": 1.78}, {"member": "monolayer 1T-TiS₂", "r²SCAN+rVV10": 3.67, "HSE06+rVV10": 3.43, "rev-vdW-DF2": 3.36, "RPBE": 2.39}, {"member": "monolayer 1T-ZrS₂", "r²SCAN+rVV10": 4.42, "HSE06+rVV10": 4.11, "rev-vdW-DF2": 4.14, "RPBE": 3.21}]}]}